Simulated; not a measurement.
{"material": "amorphous Si₇₃P₁₆B₁₁ oxide", "nominal_atomic_percent": {"B": 3.64, "O": 66.94, "P": 5.29, "Si": 24.13}, "how_its_cells_were_made": "The learned potential PET-MAD-S 1.6 cooled 6 melts of about 100 atoms (starting temperature 4500 K) at 120 K/ps, with its pressure corrected to DFT's, to 45% of their starting temperature, and then to 300 K in a few ps. VASP, in r²SCAN+rVV10 without spin, then relaxed each glass's atoms and volume at 0 K. Springs kept the hot anions from pairing. So fast a quench leaves more disorder than a real glass has, and the composition may really crystallise or unmix.", "cell": "Number 1 of 6. One cell's values scatter about the glass's.", "atoms_in_the_cell": {"B": 3, "O": 65, "P": 5, "Si": 24}, "structure": {"method": "A learned potential's quench, last relaxed in r²SCAN+rVV10 by our DFT code.", "cubic_cell_side_angstrom": 11.042, "positions_angstrom": {"B": [[8.4, 7.16, 4.67], [1.31, 8.7, 4.37], [5.46, 1.48, 10.76]], "O": [[1.79, 4.22, 7.09], [8.89, 1.41, 0.89], [8.71, 2.21, 4.81], [7.47, 10.17, 10.34], [6.04, 2.59, 4.94], [1.86, 1.01, 3.19], [3.44, 2.64, 5.59], [0.54, 0.97, 0.5], [5.39, 0.56, 9.74], [10.17, 6.63, 10.38], [6.06, 7.18, 8.65], [6.98, 9.87, 5.91], [9.25, 6.29, 4.08], [2.48, 6.63, 6.54], [2.49, 8.76, 5.03], [5.57, 9.15, 3.85], [8.96, 8.14, 5.43], [7.43, 0.74, 8.36], [4.46, 8.31, 6.85], [5.57, 6.17, 11.01], [0.41, 6.34, 8.11], [7.44, 3.51, 0.25], [10.52, 7.97, 1.45], [0.75, 9.98, 4.02], [0.59, 10.57, 7.61], [9.65, 1.6, 7.12], [7.05, 7.04, 4.57], [3.9, 8.6, 9.41], [0.62, 7.61, 4.04], [0.23, 5.12, 2.94], [3.11, 0.78, 0.9], [1.78, 7.25, 10.16], [8.76, 2.87, 9.13], [4.24, 1.89, 3.17], [2.47, 3.15, 1.66], [1.63, 1.67, 7.23], [3.72, 7.93, 0.85], [4.79, 0.29, 5.19], [5.59, 6.93, 2.42], [2.0, 9.71, 11.0], [9.34, 10.72, 5.29], [2.98, 4.33, 10.27], [4.8, 2.65, 10.64], [0.2, 1.26, 4.97], [9.86, 0.31, 9.33], [7.82, 5.33, 9.59], [3.12, 10.65, 7.49], [1.93, 0.74, 9.44], [9.49, 5.63, 1.47], [10.94, 8.78, 9.26], [9.11, 9.57, 7.58], [4.38, 6.95, 4.69], [3.75, 2.86, 8.2], [10.47, 0.59, 2.74], [5.98, 9.77, 8.29], [6.98, 0.41, 3.83], [0.23, 5.58, 5.56], [10.03, 3.99, 10.97], [0.98, 4.99, 0.7], [7.41, 2.74, 2.68], [10.66, 3.08, 2.0], [8.1, 7.49, 0.55], [6.24, 1.26, 0.81], [3.56, 5.47, 1.54], [5.36, 4.67, 8.98]], "P": [[9.51, 7.16, 0.74], [0.58, 0.41, 3.74], [6.65, 10.74, 9.29], [10.68, 4.6, 1.43], [1.92, 0.3, 7.92]], "Si": [[2.84, 8.38, 10.61], [10.87, 6.17, 4.09], [10.39, 1.58, 1.4], [5.07, 8.42, 8.33], [7.28, 1.99, 4.08], [8.92, 1.4, 8.56], [2.98, 1.75, 2.2], [3.44, 7.67, 5.79], [7.49, 2.21, 1.17], [8.57, 4.04, 10.26], [8.55, 9.55, 6.07], [2.53, 4.51, 0.78], [6.28, 5.88, 9.6], [9.69, 1.21, 5.59], [4.64, 6.64, 1.18], [6.05, 10.43, 4.7], [4.24, 3.66, 9.5], [0.31, 7.22, 9.48], [1.2, 5.71, 6.84], [1.89, 0.26, 10.99], [4.59, 1.85, 4.78], [2.68, 2.9, 7.0], [10.34, 10.03, 8.5], [5.67, 7.52, 3.89]]}}, "density": {"method": "The volume that VASP's r²SCAN+rVV10 gave after the learned potential's quench.", "known_error": "It was 4% from the measured density (root mean square) in 45 oxide glasses and dense films.", "g_per_cm3": 2.35}, "thermal_conductivity": {"method": "Calculated by the harmonic theory of Allen and Feldman, in r²SCAN+rVV10 without spin, by our plane-wave PAW DFT code. That relaxed the cell's atoms again at its volume, to 0.003 eV/Å, and found its force constants by perturbation theory, at 500 eV and Γ. They were interpolated to 4×4×4 wavevectors, with the long-ranged forces of the Born charges. A mode's diffusivity sums its couplings to the others by the heat flux, and we gave that sum's delta function a Gaussian's standard deviation of 1.6 meV, which is four spacings of the lower half of the modes. The modes have Bose–Einstein statistics, and the structure is frozen at every temperature. Anharmonicity, the long free paths of sound waves, any electrons' heat and a film's interfaces are left out.", "known_error": "It usually reads low, and it failed its check on films. For about 55 bulk oxide glasses at room temperature, it gave a median 0.8 of the measured value, and 0.65 to 1.1 for eight in ten. About a quarter of those were measured as diffusivities, which we multiplied by our own heat capacities. For 19 oxide and nitride films the median was 0.8 too, but that range was 0.5 to 1.6, and it predicted the changes between one laboratory's films no better than assuming none. In–Zn and In–Ga–Zn oxides read 0.45 to 0.75, and no oxide of Hf or Zr could be checked. Other temperatures are nearly unchecked, and the cold values can be much lower still, as Si₃N₄'s was at 100 K.", "at_300_k_w_per_m_k": 0.887, "along_x_y_and_z_at_300_k_w_per_m_k": [0.843, 0.915, 0.905], "by_temperature_w_per_m_k": {"100 K": 0.438, "150 K": 0.607, "200 K": 0.729, "250 K": 0.819, "300 K": 0.887, "400 K": 0.984, "500 K": 1.05, "600 K": 1.09}}, "dielectric_response": {"method": "Perturbation theory in r²SCAN+rVV10 by our DFT code, on a shifted 2×2×2 mesh, with the ions' part from the harmonic modes at Γ. One soft mode can dominate that part in a cell.", "known_error": "These weren't themselves checked against measurements. In 356 oxide cells both constants were a median 2% above those of a method in VASP, whose static constant erred by about 25% against measured oxides. That one was 1.6 to 1.8 times too high for five of nine films with much La or Zr, and only 0.4 to 0.6 of the four highest measured constants, those of Nb₂O₅, SrTa₂O₆, LaLuO₃ and a bismuth borate.", "electronic_dielectric_constant": 2.24, "static_dielectric_constant": 4.28, "mean_born_charges_e": {"B": 2.35, "O": -1.6, "P": 3.5, "Si": 3.31}}, "run_times": ["r²SCAN+rVV10 relaxation, perturbation theory with a field and Allen–Feldman sums in our DFT code (97 atoms): 379 s on 16 vCPUs (AMD EPYC)."]}